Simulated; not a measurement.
{"formula": "Cu2ZnGeS4", "space_group": "I-4", "property": "point defect", "of": {"defect": "Zn on Ge's site"}, "method": {"name": "HSE06 supercell at one k-point, with the atoms held where r²SCAN left them after a search in PBEsol, and corrected for its size", "program": "VASP 6.6.1, with our DFT code for the band gap and the permittivities, and pydefect 0.10.1 for the correction", "known_error": "This sort of defect wasn't checked systematically, but donors' levels deeper than 0.1 eV were 0.3 eV from measured ones on average, and anion vacancies' 0.5 eV."}, "notes": ["Charges from +2 to −2 were calculated, in a supercell of 48 atoms whose images lie 9.9 Å apart. There, at one mean-value k-point, away from Γ, VASP relaxed twelve defect structures with PBEsol, and then, with r²SCAN, the best at each charge that the defect held. A relaxation stops, often at its first step in the second functional, once it is predicted to gain under 4 meV more in the first or 8 meV in the second, and that gain is counted. One that runs out of steps may have up to 50 meV left. The size correction (after Kumagai and Oba) uses a static permittivity of 10.3 to 10.7 by axis.", "Only the nearest neighbours are listed, so longer bonds may be left out.", "The remaining notes are on the crystal's structure and ground state.", "r²SCAN puts Cu's and Ag's filled d levels too high, so such a compound's gap is typically 0.6 to 1.1 eV too narrow, and can close."], "caution": "Some of these results are doubtful; see the notes after them.", "values": {"host_band_gap_eV": 1.9, "stable_charges": [0, -1, -2], "transition_levels": [{"charges": "0/-1", "above_valence_band_eV": null, "below_conduction_band_eV": null}, {"charges": "-1/-2", "above_valence_band_eV": null, "below_conduction_band_eV": null}]}, "structure": {"cell": {"a": 5.308, "c": 10.526}, "sites": [["Cu", "2a", 0, 0, 0], ["Cu", "2c", 0, 0.5, 0.25], ["Zn", "2b", 0, 0, 0.5], ["Ge", "2d", 0, 0.5, 0.75], ["S", "8g", 0.2423, 0.2501, 0.8729]], "relaxed_in": "r²SCAN", "starting_structure": "a calculated one from the Materials Cloud three-dimensional crystals database, as copied in the data set Massive Atomic Diversity"}, "ground_state": {"method": "r²SCAN", "program": "our DFT code", "energy_above_hull_meV_per_atom": 0, "magnetic_order": "none"}, "notes_on_the_results": {"notes": ["VASP then ran HSE06 on four of the defect's structures and on the perfect cell, with the atoms held. Those are the states that were stable in r²SCAN or might become so, and the hybrid hasn't tested any other charge. The valence-band top is the perfect cell's highest level, moved by r²SCAN's step from its k-point to the true top, and the gap of 1.9 eV is HSE06's by our DFT code.", "A carrier is widely spread in the hybrid. In so small a cell its exchange with itself and the size correction then make its level too deep, so that isn't settled. In our tests such acceptors came out 0.15 to 0.35 eV deeper than measured.", "As the Fermi level rises through the gap, the defect's charge goes from 0 to −1, then −2. (0/−1) isn't settled, and came out 0.28 eV above the valence-band top and 1.62 eV below the conduction-band bottom. (−1/−2) isn't settled, and came out 0.76 eV above the valence-band top and 1.15 eV below the conduction-band bottom. No positive state was found to be stable in the gap (though +1 misses by under 0.01 eV).", "Counting from the valence-band top, the study from r²SCAN's energies, in the same gap, has (0/−1) at 0.10 eV; (−1/−2) at 0.51 eV.", "At a charge of −2, it has 4 S at 2.31 Å, where Ge had 4 S at 2.26 Å. At a charge of −1, with one unpaired electron and 54% of the atoms' spin on five Cu and three S, it has 4 S at 2.32 Å, where Ge had 4 S at 2.26 Å. At a charge of 0, it has 4 S at 2.30 to 2.34 Å, where Ge had 4 S at 2.26 Å.", "At a charge of 0 and −1 a carrier has a wide orbital, which in so small a cell gains up to 0.15 eV too much by exchange with itself, so it may be bound that much less."]}, "run_times": {"this_property": ["Our DFT code, r²SCAN single point (8 atoms, 75 k-points): 6 s on 4 vCPUs (AMD EPYC).", "Our DFT code, HSE06 single point with band energies (8 atoms, 5×5×5 k-mesh, bands at 1 k-point): 59 s on 16 vCPUs (AMD EPYC).", "Our DFT code, r²SCAN single point with band energies (8 atoms, 128 k-points, bands at 4 k-points): 8 s on 4 vCPUs (AMD EPYC).", "Our DFT code, r²SCAN DFPT Γ-point phonons, permittivity and Born charges with their ground state (8 atoms, 144 k-points, 9×9×9 k-mesh for the density and further k-points of its own for the field's response): 57 s on 16 vCPUs (AMD EPYC).", "pydefect, finite-size charge corrections, 15 runs: 2 to 3 s each on 4 vCPUs, summing to 37 s.", "Its runs, timed or not, include those on the perfect crystal, and the semilocal search for the defect's structures."]}}